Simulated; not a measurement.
{"material": "Pnnm NiSb₂(010) on I4/mcm Ta₂Ni(211)", "family": "joints between two conductors", "design": {"substrate": "Ta2Ni", "film": "NiSb2", "fit": 1}, "method": "One abrupt interface between two stoichiometric slabs in vacuum, at 0 K, with the film strained to the substrate. Each crystal was relaxed beforehand in r²SCAN+rVV10 in VASP. The learned potential PET-MAD ranked its faces and endings, and with D3 chose the arrangement, and but for a ferromagnet set the film's thinning and inner displacements and each slab's far face, which DFT holds as they are. r²SCAN+rVV10 in our DFT code (PAW, 480 eV, dipole correction) relaxed up to 6 Å on each side of the interface, and the same atoms of each slab alone, for up to three pairs of endings. The values are those of the pair with the highest work of separation less what its two cuts cost in the potential.", "check_against_measurements": {"summary": "The works were compared with published values for 30 pairs. The 6 pairs of solid elements, whose values rest on estimated surface energies, were 0.27 J/m² off (root mean square), but the 24 of a metal on a carbide, nitride or boride, mostly measured as liquid drops and then raised by 28% (the median by which the solid metals' calculated surface energies exceed their liquids' measured surface tensions), were 1.3 J/m² too high on average, and their differences hardly beat predicting none (1.15 against 1.26 J/m²). The work functions of 41 faces, nearly all of elements, were 0.31 eV off, and 0.11 eV too low on average. Works between other compounds, and the distance, are unchecked. About a fifth of the library was added after this comparison: most of its magnets, ordered alloys and semimetals, every crystal of over 24 atoms, and those with Pr, Nd or a noble gas.", "properties": {"work of separation": {"bar": "missed, with an error in a change of 1.18 J/m², against a bar of 0.45 and 1.44 for predicting no change", "least_change_taken_as_resolved": "1.45 J/m²"}, "contact potential": {"bar": "missed, with an error in a change of 0.41 eV, against a bar of 0.30 and 0.82 for predicting no change", "least_change_taken_as_resolved": "0.45 eV"}}}, "known_limit": "Where a line on other endings gives only their values, their warnings weren't printed. Such an ending may have a field, charge in its bands, next to no gap or rearranged atoms, as about half of those in a test of junctions did.", "warnings": ["Nothing tests whether the two crystals would react, or whether this interface could be grown. Other faces, endings or oxygen contents can give very different values."], "caution": "Some of these results are doubtful; see the notes after them.", "substrate": {"formula": "Ta2Ni", "space_group": "I4/mcm", "lattice_lengths_A": [6.167, 6.167, 4.831], "face": "(211)", "cells_in_the_ending": 1, "outer_planes_before_relaxing": "Ni, TaNi at 1.3 Å, Ta₂ at 1.8 Å, TaNi at 2.3 Å", "bare_work_function_eV": 4.32}, "film": {"formula": "NiSb2", "space_group": "Pnnm", "lattice_lengths_A": [5.172, 6.294, 3.848], "face": "(010)", "cells_in_the_ending": 1, "outer_planes_before_relaxing": "Sb, Ni at 0.9 Å, Sb at 1.8 Å", "bare_work_function_eV": 4.82}, "fit": "6 cells of NiSb₂(010) on 3 of Ta₂Ni(211), with [100] along [1-31], in 115.1 Å² and 162 atoms; the film is strained by +0.3% and −4.0% in the plane and +1.6% along its normal", "values": {"work_of_separation_J_per_m2": 2.99, "shortest_distance_across_A": 2.42, "contact_potential_eV": 0.5}, "standard_errors": {"work_of_separation_J_per_m2": 0.1, "contact_potential_eV": 0.11, "shortest_distance_across_A": 0.02}, "definitions": {"work_of_separation_J_per_m2": "The energy to part the interface into two relaxed slabs, with the film still strained.", "shortest_distance_across_A": "The shortest distance between an atom of the substrate and one of the film.", "contact_potential_eV": "The film's work function less the substrate's, on the bare faces that join.", "standard_errors": "Rough allowances for tied endings, a field in a slab or charge in r²SCAN's bands. They aren't statistical, and leave out the method's own error."}, "search": ["the learned potential PET-MAD, with D3's dispersion, relaxed 48 placings of 3 pairs of endings, and has a work of separation of 3.12 J/m² for this one", "Ta₂Ni ends, before relaxing and in one cell of its face, in Ni, TaNi at 1.3 Å, Ta₂ at 1.8 Å, TaNi at 2.3 Å", "NiSb₂ ends, before relaxing and in one cell of its face, in Sb, Ni at 0.9 Å, Sb at 1.8 Å"], "other_endings": ["in the same DFT with Ta₂Ni ending in TaNi, Ta₂ at 0.6 Å, TaNi at 1.1 Å, TaNi at 2.5 Å, which ranks 0.01 J/m² behind: contact potential +0.29 eV and work of separation 2.80 J/m²", "in the same DFT with Ta₂Ni ending in Ta, Ta₂ at 0.4 Å, TaNi at 0.9 Å, TaNi at 2.3 Å, which ranks 0.20 J/m² behind: contact potential +0.54 eV and work of separation 2.81 J/m²", "another pair of endings ties with the first, in this ranking or in the potential's alone, so its values could have come first"], "bonding": "shortest distance across 2.42 Å (Ni–Ni, the film's atom first); contacts within 1.17 times their covalent radii and 0.7 Å of both atoms' shortest: Ni–Ni 7.8 per nm² at 2.42–2.76 Å, Sb–Ni 13.9 per nm² at 2.46–2.87 Å, Ni–Ta 5.2 per nm² at 2.56–3.22 Å, Sb–Ta 14.8 per nm² at 2.80–3.33 Å", "structure": {"cell_A": [[-6.458, 7.694, 0.0], [-8.497, -7.694, 0.0], [0.0, 0.0, 38.4]], "symbols": "Ta Ta Ta Ta Ni Ni Ta Ta Ta Ta Ni Ni Ta Ta Ta Ta Ni Ni Ta Ta Ta Ta Ni Ni Ta Ta Ta Ta Ni Ni Ta Ta Ta Ta Ni Ni Ta Ta Ta Ta Ni Ni Ta Ta Ta Ta Ni Ni Ta Ta Ta Ta Ni Ni Ta Ta Ta Ta Ni Ni Ta Ta Ta Ta Ni Ni Ta Ta Ta Ta Ni Ni Ta Ta Ta Ta Ni Ni Ta Ta Ta Ta Ni Ni Ta Ta Ta Ta Ni Ni Sb Ni Sb Sb Ni Sb Sb Ni Sb Sb Ni Sb Sb Ni Sb Sb Ni Sb Sb Ni Sb Sb Ni Sb Sb Ni Sb Sb Ni Sb Sb Ni Sb Sb Ni Sb Sb Ni Sb Sb Ni Sb Sb Ni Sb Sb Ni Sb Sb Ni Sb Sb Ni Sb Sb Ni Sb Sb Ni Sb Sb Ni Sb Sb Ni Sb Sb Ni Sb Sb Ni Sb", "substrate_atoms": 90, "positions_from_the_learned_potential_A": [[-8.35, 4.65, 7.48], [-4.61, -0.97, 7.77], [-8.26, 1.67, 7.83], [-5.92, 3.61, 8.1], [-2.11, -0.58, 8.15], [-3.22, -2.31, 9.47], [-5.76, 1.22, 9.55], [-8.34, 3.17, 10.0], [-7.19, 5.83, 10.08], [-8.33, 0.11, 10.4], [-5.85, 3.63, 10.63], [-7.03, 1.87, 11.8], [-3.11, -2.27, 12.05], [-0.74, -0.31, 12.35], [-9.54, 2.33, 12.46], [-7.15, 4.3, 12.78], [-8.21, 0.14, 13.0], [-4.41, -1.63, 14.18], [-6.94, 1.9, 14.41], [-9.55, 3.86, 14.79], [-1.9, -1.23, 14.77], [-9.54, 0.85, 15.16], [-7.02, 4.29, 15.37], [-8.21, 2.57, 16.63], [-4.29, -1.6, 16.71], [-6.96, 0.33, 17.13], [-5.68, 2.94, 17.09], [-8.24, 4.95, 17.41], [-9.55, 0.95, 17.81], [-7.1, 6.73, 18.99], [-11.86, -3.04, 7.48], [-6.08, 6.72, 7.77], [-3.27, 1.67, 7.83], [-9.44, -4.08, 8.1], [-12.08, -0.58, 8.15], [-4.69, 5.39, 9.47], [-9.27, -6.48, 9.55], [-3.35, 3.17, 10.0], [-10.7, -1.86, 10.08], [-3.34, 0.11, 10.4], [-9.36, -4.06, 10.63], [-2.04, 1.87, 11.8], [-4.58, 5.42, 12.05], [-10.71, -0.31, 12.35], [-4.55, 2.33, 12.46], [-10.66, -3.39, 12.78], [-3.23, 0.14, 13.0], [-5.86, 6.08, 14.19], [-1.95, 1.9, 14.39], [-4.52, 3.89, 14.74], [-11.9, -1.14, 14.86], [-4.52, 0.78, 15.16], [-10.57, -3.36, 15.38], [-3.22, 2.55, 16.59], [-5.75, 6.16, 16.75], [-1.86, 0.24, 16.95], [-9.23, -4.64, 17.08], [-11.79, -2.73, 17.51], [-4.48, 0.82, 17.82], [-9.25, -2.87, 18.86], [-6.87, -3.04, 7.48], [-9.6, -0.97, 7.77], [-6.78, -6.02, 7.83], [-10.91, 3.61, 8.1], [-7.09, -0.58, 8.15], [-8.2, -2.31, 9.47], [-10.74, 1.22, 9.55], [-6.86, -4.53, 10.0], [-5.72, -1.86, 10.08], [-13.31, 0.11, 10.4], [-10.84, 3.63, 10.63], [-12.01, 1.87, 11.8], [-8.09, -2.27, 12.05], [-5.72, -0.31, 12.35], [-8.06, -5.36, 12.46], [-5.68, -3.39, 12.78], [-13.2, 0.14, 13.0], [-9.41, -1.6, 14.17], [-11.95, 1.94, 14.43], [-8.05, -3.78, 14.72], [-6.91, -1.14, 14.82], [-8.01, -6.86, 15.18], [-5.58, -3.36, 15.41], [-6.72, -5.06, 16.7], [-9.35, -1.47, 16.7], [-11.98, 0.47, 17.09], [-10.72, 3.17, 17.36], [-6.91, -2.54, 17.43], [-7.99, -6.82, 17.87], [-5.69, -0.9, 18.92], [-5.27, 1.71, 30.92], [-4.62, 3.85, 29.76], [-7.07, 3.72, 29.19], [-3.93, 2.95, 27.6], [-7.64, 4.46, 26.73], [-5.29, 4.69, 25.82], [-5.12, 1.46, 24.45], [-4.67, 3.82, 23.62], [-7.05, 3.6, 22.6], [-4.07, 2.99, 21.4], [-7.79, 4.66, 20.43], [-5.51, 4.64, 19.32], [-8.5, 5.55, 30.92], [-1.39, 0.0, 29.76], [-3.84, -0.13, 29.19], [-7.16, 6.79, 27.6], [-4.42, 0.62, 26.73], [-2.06, 0.85, 25.82], [-8.33, 5.33, 24.46], [-1.39, -0.01, 23.58], [-3.72, -0.25, 22.65], [-6.86, 6.87, 21.44], [-4.33, 0.68, 20.42], [-2.57, 1.96, 18.97], [-10.93, -3.42, 30.92], [-10.29, -1.28, 29.76], [-12.73, -1.41, 29.19], [-9.6, -2.18, 27.6], [-13.31, -0.67, 26.73], [-10.96, -0.44, 25.82], [-10.77, -3.64, 24.47], [-10.27, -1.26, 23.56], [-12.7, -1.57, 22.62], [-9.42, -2.2, 21.45], [-13.1, -0.7, 19.16], [-10.59, -0.69, 19.33], [-14.16, 0.42, 30.92], [-7.06, -5.13, 29.76], [-9.5, -5.26, 29.19], [-12.82, 1.66, 27.6], [-10.08, -4.51, 26.73], [-7.73, -4.28, 25.82], [-13.96, 0.19, 24.49], [-7.01, -5.21, 23.51], [-9.38, -5.39, 22.66], [-12.76, 1.24, 21.2], [-10.2, -4.31, 20.64], [-7.25, -4.6, 19.27], [-8.1, -0.86, 30.92], [-7.45, 1.29, 29.76], [-9.9, 1.15, 29.19], [-6.76, 0.38, 27.6], [-10.48, 1.9, 26.73], [-8.12, 2.13, 25.82], [-7.88, -1.09, 24.42], [-7.43, 1.22, 23.44], [-9.76, 1.06, 22.51], [-6.71, 0.22, 20.99], [-10.49, 1.81, 20.1], [-8.05, 2.42, 19.2], [-11.33, 2.99, 30.92], [-4.22, -2.56, 29.76], [-6.67, -2.7, 29.19], [-9.99, 4.23, 27.6], [-7.25, -1.95, 26.73], [-4.89, -1.72, 25.82], [-11.13, 2.73, 24.41], [-4.21, -2.6, 23.53], [-6.53, -2.9, 22.57], [-10.18, 4.06, 21.21], [-7.23, -2.17, 20.29], [-3.2, -1.34, 19.4]], "relaxed_positions_A": [[-8.35, 4.65, 7.48], [-4.61, -0.97, 7.77], [-8.26, 1.67, 7.83], [-5.92, 3.61, 8.1], [-2.11, -0.58, 8.15], [-3.22, -2.31, 9.47], [-5.76, 1.22, 9.55], [-8.34, 3.17, 10.0], [-7.19, 5.83, 10.08], [-8.33, 0.11, 10.4], [-5.85, 3.63, 10.63], [-7.03, 1.87, 11.8], [-3.11, -2.27, 12.05], [-0.74, -0.31, 12.35], [-9.54, 2.33, 12.46], [-7.15, 4.3, 12.78], [-8.21, 0.14, 13.0], [-4.41, -1.62, 14.19], [-6.91, 1.9, 14.44], [-9.52, 3.87, 14.8], [-1.9, -1.19, 14.84], [-9.49, 0.87, 15.18], [-7.01, 4.31, 15.39], [-8.2, 2.59, 16.65], [-4.27, -1.57, 16.76], [-6.92, 0.38, 17.2], [-5.63, 2.96, 17.14], [-8.21, 4.97, 17.5], [-9.53, 0.96, 17.8], [-7.02, 6.76, 19.04], [-11.86, -3.04, 7.48], [-6.08, 6.72, 7.77], [-3.27, 1.67, 7.83], [-9.44, -4.08, 8.1], [-12.08, -0.58, 8.15], [-4.69, 5.39, 9.47], [-9.27, -6.48, 9.55], [-3.35, 3.17, 10.0], [-10.7, -1.86, 10.08], [-3.34, 0.11, 10.4], [-9.36, -4.06, 10.63], [-2.04, 1.87, 11.8], [-4.58, 5.42, 12.05], [-10.71, -0.31, 12.35], [-4.55, 2.33, 12.46], [-10.66, -3.39, 12.78], [-3.23, 0.14, 13.0], [-5.88, 6.09, 14.19], [-1.92, 1.92, 14.4], [-4.53, 3.9, 14.73], [-11.89, -1.13, 14.89], [-4.5, 0.78, 15.19], [-10.54, -3.33, 15.38], [-3.22, 2.57, 16.51], [-5.77, 6.18, 16.75], [-1.82, 0.32, 17.06], [-9.24, -4.61, 17.12], [-11.81, -2.66, 17.49], [-4.42, 0.81, 17.85], [-9.32, -2.84, 18.94], [-6.87, -3.04, 7.48], [-9.6, -0.97, 7.77], [-6.78, -6.02, 7.83], [-10.91, 3.61, 8.1], [-7.09, -0.58, 8.15], [-8.2, -2.31, 9.47], [-10.74, 1.22, 9.55], [-6.86, -4.53, 10.0], [-5.72, -1.86, 10.08], [-13.31, 0.11, 10.4], [-10.84, 3.63, 10.63], [-12.01, 1.87, 11.8], [-8.09, -2.27, 12.05], [-5.72, -0.31, 12.35], [-8.06, -5.36, 12.46], [-5.68, -3.39, 12.78], [-13.2, 0.14, 13.0], [-9.4, -1.59, 14.19], [-11.92, 1.97, 14.45], [-8.03, -3.77, 14.75], [-6.9, -1.13, 14.87], [-7.99, -6.84, 15.2], [-5.56, -3.34, 15.43], [-6.71, -5.03, 16.73], [-9.32, -1.46, 16.74], [-11.97, 0.5, 17.1], [-10.7, 3.24, 17.37], [-6.89, -2.53, 17.54], [-7.94, -6.78, 17.88], [-5.63, -0.9, 18.97], [-5.24, 1.74, 31.03], [-4.6, 3.88, 29.87], [-7.04, 3.75, 29.31], [-3.91, 2.98, 27.72], [-7.62, 4.49, 26.84], [-5.27, 4.72, 25.94], [-5.09, 1.48, 24.56], [-4.64, 3.83, 23.74], [-7.02, 3.61, 22.7], [-3.98, 3.02, 21.53], [-7.77, 4.68, 20.5], [-5.5, 4.63, 19.39], [-8.47, 5.58, 31.03], [-1.37, 0.04, 29.87], [-3.81, -0.1, 29.31], [-7.14, 6.82, 27.72], [-4.39, 0.65, 26.84], [-2.04, 0.88, 25.94], [-8.29, 5.35, 24.56], [-1.35, -0.01, 23.71], [-3.68, -0.23, 22.74], [-6.84, 6.89, 21.52], [-4.27, 0.74, 20.51], [-2.77, 2.28, 18.92], [-10.91, -3.39, 31.03], [-10.26, -1.25, 29.87], [-12.71, -1.38, 29.31], [-9.57, -2.15, 27.72], [-13.29, -0.63, 26.84], [-10.93, -0.41, 25.94], [-10.75, -3.61, 24.58], [-10.25, -1.26, 23.66], [-12.68, -1.57, 22.72], [-9.42, -2.19, 21.51], [-13.07, -0.76, 19.04], [-10.59, -0.63, 19.36], [-14.14, 0.45, 31.03], [-7.03, -5.09, 29.87], [-9.48, -5.23, 29.31], [-12.8, 1.69, 27.72], [-10.06, -4.48, 26.84], [-7.7, -4.25, 25.94], [-13.92, 0.22, 24.59], [-6.99, -5.15, 23.64], [-9.35, -5.4, 22.81], [-12.73, 1.41, 21.4], [-10.07, -4.39, 20.72], [-7.41, -4.61, 19.39], [-8.08, -0.83, 31.03], [-7.43, 1.32, 29.87], [-9.88, 1.18, 29.31], [-6.74, 0.41, 27.72], [-10.45, 1.93, 26.84], [-8.1, 2.16, 25.94], [-7.84, -1.04, 24.52], [-7.41, 1.27, 23.59], [-9.73, 1.06, 22.63], [-6.69, 0.32, 20.96], [-10.45, 1.83, 20.25], [-8.1, 2.46, 19.22], [-11.31, 3.02, 31.03], [-4.2, -2.53, 29.87], [-6.65, -2.66, 29.31], [-9.97, 4.26, 27.72], [-7.22, -1.92, 26.84], [-4.87, -1.69, 25.94], [-11.09, 2.78, 24.5], [-4.19, -2.57, 23.62], [-6.52, -2.86, 22.65], [-10.18, 4.15, 21.25], [-7.22, -2.13, 20.32], [-3.1, -1.18, 19.44]], "largest_force_eV_per_A": 0.042}, "notes_on_the_results": {"warnings": ["The interface has rearranged, moving an atom of Ni in Ta₂Ni by 2.3 Å and an atom of Sb in NiSb₂ by 1.8 Å. The work includes that, and another search could end elsewhere."]}, "run_times": ["structure search with the learned potential PET-MAD and D3 (162 atoms): 379 s on 16 vCPUs (AMD EPYC).", "r²SCAN+rVV10 relaxation of a slab in our DFT code, 7 runs (72 to 162 atoms): 66 to 1,210 s each on 16 vCPUs (AMD EPYC, Intel Xeon).", "r²SCAN+rVV10 single point of a slab in our DFT code, 3 runs (162 atoms): 309 to 408 s each on 60 vCPUs (AMD EPYC).", "r²SCAN+rVV10 single point of a slab in our DFT code, 4 runs (72 to 90 atoms): 60 to 145 s each on 16 vCPUs (AMD EPYC)."]}